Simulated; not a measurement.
{"formula": "Mg2Ir2Ge", "space_group": "P4/mbm", "property": "orbital make-up of the electronic states", "method": {"name": "r²SCAN, with Löwdin's projections of the states", "program": "our DFT code", "known_error": "In our tests on 61 crystals, our DFT code and VASP agreed within 0.05 eV on a centre and 1 point on a share nine times in ten, but another choice of orbitals often changes a share by 10 to 60% of itself, and typically moves a centre by 0.1 eV, or by 0.3 for an early metal's d and 0.7 for a metal's p."}, "notes": ["Our DFT code projects the states on free atoms' orbitals, made orthogonal by Löwdin's method, and our own script averages over energy, so counts and shares are approximate.", "A shell's centre is the mean energy of the middle 80% of its filled states, over all its element's atoms, and its marks are the means around their 10% and 90% points. Its count includes its share of the bonds, so a formally empty shell has one too.", "Energies are from the Fermi level, and states are counted down to −12 eV, or −17 for Ge 4s and Ge 4p. A shell may have gaps between its marks, so its centre is a mean and needn't be a level. Weight in a distant band can pull a mark far out, and the centre too.", "Densities of states are of both spins, and are converged to about 5%, except beside narrow peaks and in dips. Those at the Fermi level are averaged over about 0.1 eV, so beside a steep edge they take in its tail.", "The rest of the states lies in shells that aren't named, such as most elements' outer s, or in no orbital, as between the atoms. Most metals' empty p shells aren't projected on, so their neighbours' counts and shares take in part of that weight.", "These states are calculated without spin–orbit coupling, which would split Ir 5d."], "caution": "The crystal's structure or ground state is in some doubt; see the notes after the results.", "values": {"filled_shells": {"Ir 5d": {"electrons_per_atom": 8.4, "centre_eV": -3.46, "lower_mark_eV": -5.5, "upper_mark_eV": -1.5}, "Ge 4s": {"electrons_per_atom": 1.5, "centre_eV": -10.43, "lower_mark_eV": -11.5, "upper_mark_eV": -5.8}, "Ge 4p": {"electrons_per_atom": 3.1, "centre_eV": -4.96, "lower_mark_eV": -7.1, "upper_mark_eV": -1.9}}, "states_at_the_fermi_level_per_eV_per_atom": 0.53, "mean_states_per_eV_per_atom_in_ranges_from_the_fermi_level": {"−1.5 to 0 eV": 0.27, "−0.3 to 0 eV": 0.41, "0 to 0.3 eV": 0.49, "0 to 1.5 eV": 0.44}, "shares_at_the_fermi_level_percent": {"Ir 5d": 53, "Ge 4p": 16, "Ge 4s": 3, "the rest": 28}, "states_at_the_fermi_level_per_eV_per_atom_of_its_element": {"Ir 5d": 0.71, "Ge 4s": 0.078, "Ge 4p": 0.43}}, "structure": {"cell": {"a": 6.248, "c": 4.313}, "sites": [["Mg", "4g", 0.1633, 0.6633, 0], ["Ir", "4h", 0.3548, 0.8548, 0.5], ["Ge", "2b", 0, 0, 0.5]], "relaxed_in": "r²SCAN", "starting_structure": "a calculated one from the Open Quantum Materials Database"}, "ground_state": {"method": "r²SCAN", "program": "our DFT code", "energy_above_hull_meV_per_atom": 42, "magnetic_order": "none"}, "notes_on_the_results": {"notes": ["Within 1.5 eV of the Fermi level the density of states, per eV and atom and averaged over about 0.1 eV, is highest (0.69) at the lower end of that range. Within 1.5 eV of the Fermi level it is lowest (0.14) at −0.95 eV.", "The remaining notes are on the crystal's structure and ground state.", "Another structure of this formula, one from OQMD in space group Immm, lies 32 meV per atom below the crystal."]}, "run_times": {"this_property": ["Our DFT code, r²SCAN single point with density of states (10 atoms, 288 k-points, 1,815-point k-mesh for the density of states): 23 s on 16 vCPUs (Intel Xeon)."]}}